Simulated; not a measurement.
{"material": "amorphous Sb₁₆Te₄₉S₃₅", "family": "selector and phase-change alloys", "design": {"base": "Te", "second": "Sb", "second_percent": 16, "third": "S", "third_percent": 35, "fourth": null, "fourth_percent": 0}, "nominal_atomic_percent": {"S": 35.0, "Sb": 16.0, "Te": 49.0}, "method": "One cell of this glass, which learned potentials quenched from the melt and DFT then relaxed. One cell's values scatter about the glass's. The melts were cooled under a load, which was chosen to bring six trial glasses near their measured densities. So fast a quench leaves more disorder than a real glass has, and the composition may really crystallise or unmix. VASP then calculated the cells in r²SCAN+rVV10 at one k-point, without spin. A cell counts as relaxed if no force is over 0.15 eV/Å. A learned potential proposes how the ions follow a strain or a field, and directions in which it slides are pinned. That can leave one cell's modulus a fifth too high. The moduli are Voigt's averages, an upper bound. Neighbours are counted within 0.4 Å of the sum of their covalent radii but not across four-membered rings, and their means are over the atoms. The mean bond length averages each kind of bond's median. The formation energy is from the elements' crystals and molecules, whose runs had their own cutoff and k-meshes, with no correction. The electrons' responses are plain r²SCAN's. The spectrum is of independent electrons on a finer mesh, with the empty bands raised by HSE06's shift. Tauc's line is fitted where α is 100,000 to 400,000 per cm. The index is at 1550 nm, from that spectrum alone. The index leaves out the defects' absorption, below the Tauc gap or under 0.25 eV in r²SCAN. A nearly gapless cell's index can be a fifth from the others'.", "check_against_measurements": {"summary": "Against measurements on chalcogenide films and glasses, this method's mean error, and its root-mean-square error in a change, were: density 3% low and 4% (32 cases, and 1 with no value); Young's modulus 14% low and 20% (32 cases); index 7% high and 11% (18 cases); dielectric constant κ 4% high and 24% (8 cases, and 2 with no value); Tauc gap 22% low and 29% (27 cases). Over amorphous materials of all sorts, they were 1% high and 2% for 50 bond lengths, and 1% high and 13% for 53 coordination numbers. Between like materials the Tauc gap did no better than predicting no change. There were too few cases to judge dielectric constant κ. No formation energy or thermal conductivity was compared.", "properties": {"density": {"bar": "met", "least_change_taken_as_resolved": "10%"}, "Young's modulus": {"bar": "missed, with an error in a change of 20%, against a bar of 13% and 44% for predicting no change", "least_change_taken_as_resolved": "22%"}, "refractive index": {"bar": "missed, with an error in a change of 11%, against a bar of 3.5% and 22% for predicting no change", "least_change_taken_as_resolved": "13%"}, "mean bond length": {"bar": "missed, with an error in a change of 2.7% among films, against a bar of 2% and 22% for predicting no change", "least_change_taken_as_resolved": "4%"}, "mean coordination number": {"bar": "missed, with an error in a change of 13% (15% among films), against a bar of 10% and 69% for predicting no change", "least_change_taken_as_resolved": "17%"}}, "failed": {"Tauc gap, between like materials": "an error in a change of 29%, against a bar of 9% and 24% for predicting no change"}}, "atoms_in_the_cell": {"S": 35, "Sb": 16, "Te": 49}, "density_g_per_cm3": 4.851, "youngs_modulus_gpa": 18.478, "mean_coordination": 2.32, "mean_bond_length_angstrom": 2.617, "formation_energy_ev_per_atom": -0.001, "bulk_modulus_gpa": 15.056, "shear_modulus_gpa": 7.132, "failures": [], "structure_from_the_learned_potential": {"cubic_cell_side_angstrom": 14.545, "positions_angstrom": {"S": [[7.363, 7.637, 1.064], [1.931, 5.258, 13.766], [5.441, 5.286, 3.009], [12.563, 10.05, 0.526], [5.026, 4.303, 11.805], [8.2, 4.08, 0.913], [13.708, 9.868, 11.801], [2.505, 8.888, 9.804], [3.219, 10.96, 7.221], [3.273, 8.126, 3.658], [13.318, 6.776, 5.829], [1.034, 10.787, 1.681], [0.729, 9.984, 5.197], [11.005, 1.744, 1.115], [1.853, 5.421, 10.297], [11.647, 4.545, 3.298], [10.882, 12.778, 7.093], [14.117, 10.994, 8.442], [14.412, 7.538, 2.634], [2.204, 10.036, 11.463], [2.956, 3.003, 1.693], [7.984, 0.585, 2.106], [11.138, 8.675, 9.678], [2.058, 7.384, 7.108], [14.1, 2.013, 2.985], [12.457, 8.406, 6.671], [1.284, 4.956, 4.695], [0.477, 1.6, 6.289], [1.284, 13.136, 4.25], [3.902, 2.69, 8.833], [4.722, 13.938, 3.009], [2.288, 13.651, 9.783], [11.414, 12.209, 10.545], [3.843, 14.472, 6.522], [5.024, 6.332, 8.798]], "Sb": [[11.235, 10.005, 11.728], [2.507, 10.854, 3.692], [13.873, 12.072, 10.671], [9.353, 2.713, 2.638], [6.381, 1.005, 3.881], [13.316, 3.146, 5.017], [1.866, 4.967, 7.215], [1.944, 13.116, 7.371], [13.632, 9.891, 2.844], [3.712, 6.939, 10.872], [5.893, 4.132, 9.459], [1.14, 7.486, 4.791], [2.824, 0.453, 4.29], [2.886, 3.224, 10.981], [12.799, 3.473, 1.407], [13.511, 8.624, 8.996]], "Te": [[14.199, 2.79, 9.83], [10.343, 5.613, 0.004], [10.378, 3.925, 11.843], [11.013, 1.469, 5.489], [5.247, 14.448, 14.266], [10.257, 9.521, 1.046], [5.594, 0.674, 11.575], [12.853, 5.27, 11.532], [12.858, 0.875, 12.51], [5.425, 3.509, 1.386], [5.502, 11.712, 7.258], [6.532, 9.913, 1.37], [7.992, 1.94, 13.131], [9.568, 10.604, 7.061], [7.85, 13.919, 5.727], [12.753, 13.151, 14.161], [5.402, 8.091, 5.369], [8.92, 5.957, 5.143], [3.745, 8.792, 0.233], [11.981, 13.864, 3.501], [6.368, 9.664, 9.112], [6.156, 10.655, 4.719], [1.614, 7.621, 13.292], [12.574, 7.127, 13.55], [9.493, 14.4, 12.024], [4.543, 10.369, 12.502], [9.429, 12.551, 3.342], [9.202, 1.234, 9.015], [0.641, 1.875, 13.784], [13.611, 4.962, 7.884], [10.805, 7.094, 2.369], [4.801, 4.452, 5.184], [12.836, 12.45, 5.824], [9.953, 12.814, 14.227], [7.961, 7.838, 7.006], [8.847, 5.568, 10.177], [7.817, 11.716, 10.377], [8.198, 7.835, 11.728], [6.45, 6.723, 13.597], [6.725, 0.837, 7.924], [10.236, 3.355, 7.566], [10.085, 10.091, 4.388], [1.827, 5.098, 1.669], [13.672, 0.736, 8.051], [7.414, 3.894, 6.241], [1.137, 14.39, 0.985], [3.007, 12.866, 14.091], [7.459, 10.837, 13.172], [4.559, 12.901, 10.3]]}}, "structure_relaxed_by_dft": {"cubic_cell_side_angstrom": 14.723, "positions_angstrom": {"S": [[7.384, 6.972, 0.44], [1.304, 5.366, 13.939], [5.527, 5.211, 3.023], [12.426, 9.952, 0.552], [4.546, 4.179, 12.255], [8.765, 4.013, 0.69], [13.982, 10.373, 12.113], [2.586, 8.947, 10.138], [3.301, 11.286, 7.827], [3.177, 7.842, 3.798], [13.286, 7.098, 5.92], [0.682, 10.864, 1.588], [0.729, 10.113, 5.14], [11.492, 1.776, 1.374], [1.69, 5.326, 10.345], [12.1, 4.505, 3.627], [10.961, 12.807, 7.061], [14.633, 11.045, 8.573], [14.563, 7.508, 2.63], [2.289, 10.077, 11.816], [2.919, 3.128, 1.627], [8.376, 0.701, 2.246], [11.344, 9.582, 9.883], [1.836, 7.382, 7.323], [14.618, 2.027, 3.141], [12.641, 8.719, 6.91], [1.107, 4.952, 4.871], [0.581, 1.373, 6.49], [1.499, 13.203, 4.165], [4.211, 2.924, 8.992], [5.112, 13.939, 2.945], [2.462, 14.399, 9.582], [12.335, 13.051, 10.593], [4.055, 14.623, 6.333], [5.151, 6.578, 9.595]], "Sb": [[11.608, 11.042, 11.857], [2.338, 10.903, 3.431], [0.034, 12.269, 10.741], [9.898, 2.631, 2.988], [6.61, 0.977, 3.923], [13.647, 3.006, 5.146], [1.648, 4.96, 7.341], [2.118, 13.463, 7.272], [13.592, 9.784, 2.86], [3.365, 6.879, 11.312], [5.923, 4.303, 10.161], [0.925, 7.531, 4.947], [3.136, 0.313, 4.021], [2.685, 3.079, 10.941], [13.279, 3.511, 1.628], [13.64, 8.873, 9.264]], "Te": [[14.054, 2.697, 9.797], [10.841, 5.426, 14.661], [10.485, 4.459, 11.459], [11.228, 1.188, 5.375], [5.231, 14.586, 14.447], [10.136, 9.244, 0.933], [5.16, 0.815, 11.819], [13.03, 5.461, 11.476], [13.586, 0.32, 12.579], [5.348, 3.385, 1.474], [5.609, 11.797, 7.469], [6.426, 9.092, 1.368], [7.892, 2.635, 13.623], [9.69, 10.617, 7.044], [8.052, 14.117, 5.82], [12.752, 13.285, 14.537], [4.969, 8.032, 5.425], [8.711, 6.061, 5.296], [4.001, 9.065, 0.202], [12.441, 13.46, 3.494], [6.856, 9.815, 9.535], [5.839, 10.614, 4.954], [0.779, 7.65, 13.45], [12.634, 7.507, 13.389], [9.802, 0.926, 12.64], [4.698, 10.616, 12.627], [9.786, 12.549, 3.325], [9.239, 1.307, 9.133], [0.553, 1.928, 14.15], [13.546, 4.794, 7.945], [10.775, 6.923, 2.298], [4.73, 4.475, 5.179], [13.082, 12.423, 6.092], [9.906, 13.384, 14.163], [7.96, 7.981, 7.218], [9.254, 6.257, 9.506], [7.879, 12.045, 10.958], [8.681, 8.186, 11.493], [6.679, 6.802, 12.902], [6.825, 0.798, 7.932], [10.27, 3.072, 7.311], [9.897, 10.002, 4.304], [1.882, 5.284, 1.617], [13.664, 0.537, 8.003], [7.299, 3.891, 6.302], [1.208, 14.579, 1.152], [2.965, 13.031, 14.366], [7.518, 10.88, 13.535], [4.513, 13.293, 10.328]]}}, "run_times": ["melt and quench on a learned NEP in LAMMPS, and an anneal on PET-MAD-S 1.6, 6 runs (100 atoms): 1,023 to 1,124 s each on 4 vCPUs (AMD EPYC).", "r²SCAN+rVV10 relaxation in VASP, 6 runs (100 atoms): 2,172 to 3,342 s each on 16 vCPUs (AMD EPYC, Intel Xeon).", "r²SCAN response to a field in VASP, 2 runs (100 atoms): 4,267 to 5,218 s each on 16 vCPUs (AMD EPYC).", "r²SCAN+rVV10 force constants in VASP, 2 runs (100 atoms): 897 to 1,075 s each on 16 vCPUs (AMD EPYC).", "r²SCAN+rVV10 elastic constants in VASP, 6 runs (100 atoms): 1,243 to 3,018 s each on 16 vCPUs (AMD EPYC, Intel Xeon).", "HSE06 levels in VASP, 4 runs (100 atoms): 213 to 295 s each on 16 vCPUs (AMD EPYC).", "r²SCAN optical spectrum in VASP, 4 runs (100 atoms): 801 to 1,121 s each on 16 vCPUs (AMD EPYC, Intel Xeon).", "r²SCAN response to a field in VASP, with no result, 2 runs: 149 to 173 s each on 16 vCPUs (AMD EPYC)."]}